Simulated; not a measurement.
{"formula": "Sr3Cr2O8", "space_group": "C2", "property": "magnetic ordering temperature, exchange couplings and magnons", "method": {"name": "r²SCAN+U (U = 1 eV on Cr) fit to collinear orders' energies, with a classical Monte Carlo", "program": "The DFT code and UppASD 6.0.2", "known_error": "On oxides and fluorides with a U it was mostly too low, and came within a quarter of the measured ordering temperature for 7 of 9 in our first test but only 1 of 11 in a second, where it gave 0.1 to 2 times the measured one, and it was far too high for a ferromagnetic iodide."}, "notes": ["The couplings are from the energies of collinear orders, with the relaxed crystal held. 21 runs were made, in cells of up to 26 atoms. The k-meshes have 54 to 108 points.", "The Curie–Weiss temperature is much rougher than an ordering temperature, and can have the wrong sign where couplings compete.", "A coupling's neighbours are the number of such pairs that an atom of its first site has, on average.", "With the same couplings, quantum spins S would have mean-field and Curie–Weiss temperatures (S + 1)/S times as large as these classical ones.", "With a U the couplings and magnons may still be too strong. Classical spins order too low, which can hide that in the temperature.", "The remaining notes are on the crystal's structure and ground state.", "r²SCAN+U can choose the wrong magnetic order, or give one to a crystal that really has none.", "With a U, an order of the d orbitals can distort a crystal far more than it really does."], "values": {"curie_temperature_K": 21, "mean_field_temperature_K": 38, "curie_weiss_temperature_K": 38, "model_keeps_the_order": true, "magnon_bandwidth_meV": 35, "spin_wave_stiffness_meV_Å2": 47, "exchange_stiffness_pJ_per_m": 0.21, "mean_spins_with_what_they_induce_μB": {"Cr": 1.0}, "chief_couplings": [{"pair": "Cr–Cr", "distance_Å": 3.8, "neighbours": 1, "J_meV": 5.52}, {"pair": "Cr–Cr", "distance_Å": 4.34, "neighbours": 2, "J_meV": 0.69}, {"pair": "Cr–Cr", "distance_Å": 4.34, "neighbours": 1, "J_meV": 0.25}, {"pair": "Cr–Cr", "distance_Å": 5.56, "neighbours": 2, "J_meV": 0.93}, {"pair": "Cr–Cr", "distance_Å": 5.56, "neighbours": 2, "J_meV": 0.24}, {"pair": "Cr–Cr", "distance_Å": 5.56, "neighbours": 2, "J_meV": -0.08}, {"pair": "Cr–Cr", "distance_Å": 6.74, "neighbours": 2, "J_meV": 0.03}, {"pair": "Cr–Cr", "distance_Å": 7.05, "neighbours": 2, "J_meV": 0.21}, {"pair": "Cr–Cr", "distance_Å": 7.45, "neighbours": 2, "J_meV": -0.03}, {"pair": "Cr–Cr", "distance_Å": 7.45, "neighbours": 2, "J_meV": 0.03}]}, "structure": {"cell": {"a": 9.632, "b": 5.56, "c": 7.44, "beta": 115.4}, "sites": [["Sr", "2a", 0, 0, 0], ["Sr", "4c", 0.203, 0.9638, 0.6097], ["Cr", "4c", 0.0943, 0.4646, 0.783], ["O", "4c", 0.0129, 0.718, 0.2978], ["O", "4c", 0.0219, 0.2218, 0.3136], ["O", "4c", 0.175, 0.4201, 0.0302], ["O", "4c", 0.2312, 0.4673, 0.6955]], "relaxed_in": "r²SCAN+U (U = 1 eV on Cr)", "starting_structure": "a measured one from the Crystallography Open Database"}, "ground_state": {"method": "r²SCAN+U", "program": "dft", "energy_above_hull_meV_per_atom": 0, "magnetic_order": "ferromagnetic"}, "notes_on_the_results": {"notes": ["They are fitted to E = −Σ J e·e over pairs of unit vectors, so a positive J favours parallel spins. There are 12 couplings, out to 7.5 Å, which take in those of longer bonds. Of the couplings, 2 are too small to tell from none, and taken as none. The fit has no separate term for 2 bonds within that reach. The fit misses the energies by 0.02 meV per spin, where those energies span 8.7 meV per spin.", "All of one atom's couplings add up to: Cr +9.80 meV.", "In the model this order is stable against every small turn, so no spiral, canting or other order lies lower.", "The magnons are from linear spin-wave theory without anisotropy. Their stiffness is the geometric mean of three principal values that run from 18 to 85 meV Å².", "The remaining notes are on the crystal's structure and ground state.", "The crystal's relaxation began in space group R-3m with 13 atoms in the primitive cell, and didn't keep that symmetry.", "In our tests on oxides of tetravalent or pentavalent Cr, so narrow a gap in r²SCAN with a U was typically a quarter of HSE06's. So it may be several times too narrow, though the only one that we could set against measurement was too wide."]}, "run_times": {"this_property": ["r²SCAN+U single point, 20 runs (spin-polarised): from 17 s (13 atoms, 108 k-points) to 1.9 min (26 atoms, 60 k-points) on 16 vCPUs, summing to 19 min.", "r²SCAN+U single point (13 atoms, 108 k-points, spin-polarised): 97 s on 4 vCPUs (AMD EPYC).", "UppASD, classical Heisenberg Monte Carlo temperature scan with the model's ground state and spin waves (2 spins and 18 couplings per cell, supercells of some thousands of spins): 33 s on 16 vCPUs (AMD EPYC).", "Together these used 5.2 vCPU-hours."]}}